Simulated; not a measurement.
{"formula": "Sm(IO3)3", "space_group": "P2_1/c", "property": "point defect", "of": {"defect": "interstitial O"}, "method": {"name": "r²SCAN supercell at one k-point, searched from several starting structures in PBEsol, relaxed in VASP, given its energies by single points in our DFT code, corrected for its size, and set against HSE06's band edges", "program": "VASP 6.6.1 for the supercells' structures, with our DFT code for their energies, our DFT code for the band edges and the permittivity, and pydefect 0.10.1 for the correction", "known_error": "This sort of defect wasn't checked systematically, but donors' levels deeper than 0.1 eV were 0.4 eV from measured ones on average, and anion vacancies' 0.6 eV; formation energies were 0.5 eV off for Schottky and Frenkel pairs, nearly all in halides, and a like calculation of neutral oxygen vacancies was 0.8 eV off. All those tests but the oxygen vacancies' had VASP's energies for the supercells, and not our DFT code's. The cells weren't relaxed again in our DFT code, which would usually change the energies only slightly. A capture's relaxation and emission peak are more sensitive to that."}, "notes": ["Charges from +2 to −2 were calculated, in a supercell of 104 atoms whose images lie 11.2 Å apart. There, at one mean-value k-point, away from Γ, VASP relaxed 18 defect structures with PBEsol, and then, with r²SCAN, the best at each charge that the defect held. A relaxation stops, often at its first step in the second functional, once it is predicted to gain under 4 meV more in the first or 8 meV in the second, and that gain is counted. One that runs out of steps may have up to 50 meV left. The size correction (after Kumagai and Oba) uses a static permittivity of 7.9 to 9.7 by axis.", "The remaining notes are on the crystal's structure and ground state.", "Sm is calculated as trivalent, with its 4f electrons held in the core, so their moment and levels are left out. Its PAW file is pslibrary's, regenerated with an added f projector that was set by agreement with VASP.", "Sm's empty 4f level may really lie below the conduction band, and narrow the gap.", "The gap in r²SCAN is usually too narrow, unless a real 4f level lies inside it.", "The ground state's values with spin–orbit coupling are our DFT code's without it, plus the changes that VASP finds in r²SCAN, since our DFT code can't add it with our PAW files that hold 4f electrons in the core."], "structure": {"cell": {"a": 7.205, "b": 8.596, "c": 13.499, "beta": 99.6}, "sites": [["Sm", "4e", 0.1736, 0.2433, 0.1444], ["I", "4e", 0.1692, 0.7061, 0.112], ["I", "4e", 0.2681, 0.0223, 0.8904], ["I", "4e", 0.3282, 0.544, 0.8578], ["O", "4e", 0.0224, 0.5232, 0.3873], ["O", "4e", 0.0283, 0.1691, 0.4864], ["O", "4e", 0.1478, 0.6919, 0.825], ["O", "4e", 0.1586, 0.5274, 0.1824], ["O", "4e", 0.233, 0.2086, 0.8256], ["O", "4e", 0.3207, 0.0792, 0.0205], ["O", "4e", 0.338, 0.0285, 0.2327], ["O", "4e", 0.3627, 0.6641, 0.0466], ["O", "4e", 0.4745, 0.1727, 0.6354]], "relaxed_in": "r²SCAN", "starting_structure": "a calculated one from the Materials Project"}, "values": {"host_band_gap_eV": 4.99, "stable_charges": [2, 0, -2], "further_charges_may_be_stable": true, "transition_levels": [{"charges": "+2/0", "above_valence_band_eV": 1.57, "below_conduction_band_eV": 3.42}, {"charges": "0/-2", "above_valence_band_eV": 2.69, "below_conduction_band_eV": 2.3}], "formation_energy_with_fermi_level_at_valence_band_top_eV": {"+2": -1.52, "+1": 0.3, "0": 1.62, "-1": 4.38, "-2": 7.0}, "formation_energy_with_fermi_level_in_mid_gap_eV": 1.62, "growth_for_these_energies": {"chemical_potentials_from_elements_at_0_K_eV": {"O": -0.05}, "in_equilibrium_with": ["I₂ gas at 1000 K and 1 bar", "solid Sm₃IO₈ (structure by analogy)"]}, "unpaired_electrons": {"+2": 2, "0": 0, "-2": 0}, "capture_of_a_carrier": {"charge_before": -2, "captures": "hole", "zero_phonon_line_eV": 2.62, "relaxation_energy_eV": 0.98, "mean_phonon_energy_meV": 40, "huang_rhys_factor": 24.7, "classical_barrier_to_nonradiative_capture_eV": 0.68, "emission_peak_if_radiative_eV": 1.64, "emission_width_at_300_K_eV": 0.58}}, "ground_state": {"method": "r²SCAN", "program": "our DFT code", "energy_above_hull_meV_per_atom": 6, "magnetic_order_without_4f_moments": "none"}, "notes_on_the_results": {"notes": ["Aligned by the mean electrostatic potential, HSE06's valence-band top lies 0.60 eV below r²SCAN's, and its conduction-band bottom 0.37 eV above r²SCAN's, whose gap is 4.03 eV with the supercell's settings. These values leave out spin–orbit coupling, which narrows the ground state's gap by 0.04 eV. The 4f electrons of Sm are held in the core, so any band edge, level or trapping that they would bring is left out. Unless it is said below, a deep level stays put while those edges move, so its depth changes by that edge's shift.", "The formation energies and levels are from single points in our DFT code with r²SCAN, at the same k-point, on the structures that VASP relaxed: the perfect cell's and the defect's at charges of +2, +1, 0, −1 and −2. The elements' energies are our DFT code's too, as the chemical potentials are. The structures, the spins, the orbitals that decide which states count and the relaxation that follows a capture are VASP's. So are r²SCAN's own gap and band edges above, and the energy by which the perfect crystal traps a carrier, which therefore compares only roughly with the energies here. Our DFT code holds the 4f electrons of Sm in the core too, with an f projector that was set by agreement with VASP.", "The level (+2/0) takes more than one electron at once (negative U), and there the charge +1 lies 0.25 eV higher. The level (0/−2) takes more than one electron at once, but there the charge −1 lies 0.07 eV higher, so near that a negative U isn't shown.", "At a charge of −2, it has 2 I at 2.15 Å and 2 O at 2.49 to 2.56 Å, and 2 O atoms have moved 0.7 to 0.8 Å away from it. At a charge of 0, it has 1 O at 1.40 Å, and one O atom has moved 0.7 Å away from it. At a charge of +2, with two unpaired electrons and 93% of the atoms' spin on two O, it has 1 O at 1.24 Å, and one I atom has moved 1.1 Å away from it.", "By these energies the crystal can't form from I₂ and O₂ at 1000 K and 1 bar (−1.06 eV for I and −1.10 eV for O), so the growth that needs the least of those gases is taken, whether or not it is the best. The competing phases have Sm only as trivalent, so a real phase with another valence could raise the defect's least cost. From its element at 0 K, whatever else that would form, it costs 0.05 eV less.", "At a charge of −2 the defect can capture a hole from the valence-band top, which frees 2.62 eV. The atoms then move, by 5.2 amu^½ Å in mass-weighted distance, and give 0.98 eV to phonons, so the emission peaks at 1.64 eV. Of that relaxation, 0.24 eV is the correction for the cell's size, mostly for the ions' polarisation beyond it. The motion and its forces are only those within the cell. By the forces that set off that motion, the phonons' mean energy is 40 meV, and so the Huang–Rhys factor is 25. That makes the band 0.47 eV wide at half its height in the cold, and 0.58 eV at 300 K. The two states' parabolas cross 0.68 eV up, which is the classical barrier to capture without light. Any error in HSE06's gap passes into these energies. This capture is at the level (−1/−2), 2.62 eV above the valence-band top and 2.37 eV below the conduction-band bottom. That isn't among the levels above, since the state at a charge of −1 misses being stable by 0.07 eV where it comes nearest. In that state, with one unpaired electron and 68% of the atoms' spin on one O, it has 2 I at 2.14 to 2.38 Å and 1 O at 2.39 Å. Stiff modes rule the phonons' mean energy, so the Huang–Rhys factor is a lower bound. The hole is taken from its band's edge, though by this method it first traps itself in this crystal, by 0.79 eV, which would lower the zero-phonon line by as much. In our tests in GaN, this method's emission peaks were 0.15 to 0.9 eV too low.", "With the Fermi level less than 0.76 eV above the valence-band top, or less than 1.49 eV below the conduction-band bottom, its energy is below zero, so it would form until it had pushed the Fermi level back.", "Each charge's spin was chosen at a k-point that splits degenerate levels, and in PBEsol unless another came close there, so a higher one may be the true one. Only its likeliest places were calculated, so a lower one may have been missed. Only the nearest neighbours are listed, so longer bonds may be left out. HSE06 often makes so wide a gap too narrow, by a few tenths of an eV or, in the widest, by over 2 eV, so levels may lie further from one edge or both than is given, and one just inside the true gap may be missed. The edges' error also passes into the formation energies of charged states, and of those with a shallow or localised carrier.", "The remaining notes are on the crystal's structure and ground state.", "The crystal lies 6 meV per atom above another structure of this formula, one built by analogy with a form of PrI₃O₉, in space group P2_1/c too but with its atoms arranged differently."]}, "run_times": {"this_property": ["Our DFT code, r²SCAN single point (52 atoms, 18 k-points): 10 s on 16 vCPUs (AMD EPYC).", "Our DFT code, HSE06 single point with band energies (52 atoms, 8 k-points, bands at 1 k-point): 6.9 min on 32 vCPUs (Intel Xeon).", "Our DFT code, r²SCAN single point with band energies (52 atoms, 24 k-points, bands at 4 k-points): 12 s on 16 vCPUs (AMD EPYC).", "Our DFT code, r²SCAN DFPT Γ-point phonons, permittivity and Born charges with their ground state (52 atoms, 18 k-points): 83 min on 16 vCPUs (AMD EPYC).", "pydefect, finite-size charge corrections, 19 runs: 1 to 4 s each on 4 vCPUs, summing to 42 s.", "Our DFT code, r²SCAN single point, 6 runs (1 k-point): from 25 s (104 atoms) to 73 s (105 atoms, spin-polarised, charged cell) on 16 vCPUs (Intel Xeon), summing to 4.9 min.", "Its runs, timed or not, include those on the perfect crystal, and any on an element, but not those behind its hull of competing phases."]}}